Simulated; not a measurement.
{"formula": "Ra2Ti6O11N2", "space_group": "Cm", "property": "relaxed structure and formation energy", "method": {"name": "r²SCAN", "program": "dft", "known_error": "On oxides and halides in our tests, it missed measured formation enthalpies by 0.07 eV per atom and volumes by 1% on average."}, "notes": ["A learned potential took the relaxation's first steps, and DFT finished it. No distortion of lower symmetry was looked for, except any that an order of spins or orbitals brings, so the crystal may be unstable against one.", "The values with spin–orbit coupling rest on a further run, with no atom moved. All the others leave it out.", "The hull is built from a list of measured and predicted phases of these elements, in the same method. Most of those were relaxed by a learned potential and then loosely by DFT, which in a few left the potential's cell as it was.", "In our tests the cohesive energies of 22 transition metals missed by 0.4 eV per atom on average, and a compound carries its elements' errors in proportion.", "A label such as Ra1 counts that element's sites, in the structure's order.", "The formation energy is relative to bcc Ra, ω-Ti (lower in r²SCAN than its usual form), O₂ molecules and N₂ molecules.", "Nearly all the compounds of Ra from which the hull is built are copies of like elements' compounds, so a missing competing phase is likelier than usual.", "Radium has no stable isotope, so this crystal is radioactive.", "The gap in r²SCAN is typically 20 to 30% too narrow, by our tests."], "caution": "Some of these results are doubtful; see the notes after them.", "values": {"formation_energy_eV_per_atom": -3.062, "energy_above_hull_meV_per_atom": 14, "cohesive_energy_eV_per_atom": 6.48, "band_gap_eV": 2.19, "gap_is_direct": false, "least_direct_gap_eV": 2.28, "density_g_per_cm3": 5.69, "volume_Å3_per_atom": 13.1, "magnetic_order": "none", "formation_energy_with_spin_orbit_eV_per_atom": -3.061, "band_gap_with_spin_orbit_eV": 2.16, "least_direct_gap_with_spin_orbit_eV": 2.28, "dimensions_of_bonding": 3, "is_polar": true, "nearest_neighbours_Å": {"Ti–O": 1.81, "Ti–N": 1.91, "Ra–O": 2.73}, "neighbours": {"Ra1": "10 O at 2.73 to 3.26 Å", "Ra2": "11 O at 2.79 to 3.25 Å", "Ti1": "4 O at 1.83 to 2.16 Å and 2 N at 2.00 Å [TiO₄N₂ octahedron, uneven bonds, angles 80 to 104°]", "Ti2": "4 O (2 at 1.84, 1 at 2.14 and 1 at 2.24 Å) and 2 N at 2.04 Å [TiO₄N₂ octahedron, uneven bonds, angles 79 to 107°]", "Ti3": "6 O at 1.81 to 2.16 Å [TiO₆ octahedron, uneven bonds, angles 79 to 100°]", "Ti4 and Ti6": "5 O at 1.90 to 2.16 Å and 1 N at 1.91 to 1.99 Å [TiO₅N octahedron, uneven bonds, angles 81 to 105°]", "Ti5": "4 O (1 at 1.85, 1 at 1.87 and 2 at 2.02 Å) and 2 N at 2.07 and 2.24 Å [TiO₄N₂ octahedron, uneven bonds, angles 80 to 105°]", "O1 and O11": "3 Ti at 1.98 to 2.06 Å and 2 Ra at 3.17 to 3.26 Å", "O2": "4 Ti (2 at 2.02, 1 at 2.14 and 1 at 2.16 Å)", "O3": "4 Ti (2 at 1.99, 1 at 2.16 and 1 at 2.24 Å) and 1 Ra at 3.24 Å", "O4 and O10": "2 Ti at 1.83 to 1.93 Å (157 to 167° apart) and 2 Ra at 2.82 to 2.91 Å", "O5, O6, O8 and O9": "2 Ti at 1.84 to 2.05 Å (101 to 109° apart) and 2 Ra at 2.73 to 2.85 Å", "O7": "2 Ti at 1.81 and 2.16 Å (178° apart) and 4 Ra at 3.07 Å", "N1 and N2": "4 Ti at 1.91 to 2.24 Å"}, "shortest_distances_of_other_pairs_Å": {"Ti–Ti": 2.93, "Ra–N": 3.33, "Ra–Ti": 3.58, "Ra–Ra": 3.95}, "lowest_mixture_of_other_formulas": [{"formula": "RaTi2O5", "space_group": "Pnma", "share_of_atoms": 0.61, "formation_energy_eV_per_atom": -3.345, "structure_is_by_analogy": true}, {"formula": "Ra4Ti13O30", "space_group": "Cmce", "share_of_atoms": 0.224, "formation_energy_eV_per_atom": -3.361, "structure_is_by_analogy": true}, {"formula": "Ti8N9", "space_group": "P-1", "share_of_atoms": 0.152, "formation_energy_eV_per_atom": -1.872, "structure_is_from": "our own calculations"}, {"formula": "N2", "space_group": "Pa-3", "share_of_atoms": 0.015, "formation_energy_eV_per_atom": -0.016, "structure_is_from": "the Materials Project"}], "energy_above_that_mixture_meV_per_atom": 14}, "structure": {"cell": {"a": 15.481, "b": 3.947, "c": 9.108, "beta": 98.67}, "sites": [["Ra", "2a", 0, 0, 0], ["Ra", "2a", 0.0955, 0, 0.5336], ["Ti", "2a", 0.3068, 0, 0.9921], ["Ti", "2a", 0.3709, 0, 0.3268], ["Ti", "2a", 0.4294, 0, 0.6717], ["Ti", "2a", 0.6772, 0, 0.8651], ["Ti", "2a", 0.7209, 0, 0.2022], ["Ti", "2a", 0.7886, 0, 0.5264], ["O", "2a", 0.1828, 0, 0.871], ["O", "2a", 0.2455, 0, 0.1904], ["O", "2a", 0.3045, 0, 0.5289], ["O", "2a", 0.379, 0, 0.8503], ["O", "2a", 0.4113, 0, 0.1469], ["O", "2a", 0.4679, 0, 0.4713], ["O", "2a", 0.5417, 0, 0.7624], ["O", "2a", 0.6222, 0, 0.0558], ["O", "2a", 0.6766, 0, 0.3795], ["O", "2a", 0.7104, 0, 0.6724], ["O", "2a", 0.9078, 0, 0.6532], ["N", "2a", 0.785, 0, 0.9979], ["N", "2a", 0.8404, 0, 0.3398]], "relaxed_in": "r²SCAN", "before_relaxation": {"source": "a guess, made by putting other elements into another crystal's structure, with its cell estimated from like compounds, by learned potentials and a fit to DFT's volumes", "space_group": "Cm", "cell": {"a": 15.335, "b": 4.018, "c": 9.104, "beta": 98.92}, "sites": [["Ra", "2a", 0, 0, 0], ["Ra", "2a", 0.0845, 0, 0.4853], ["Ti", "2a", 0.3002, 0, 0.962], ["Ti", "2a", 0.3631, 0, 0.2996], ["Ti", "2a", 0.4243, 0, 0.6471], ["Ti", "2a", 0.6733, 0, 0.831], ["Ti", "2a", 0.7175, 0, 0.1702], ["Ti", "2a", 0.7844, 0, 0.4974], ["O", "2a", 0.1809, 0, 0.8389], ["O", "2a", 0.2373, 0, 0.159], ["O", "2a", 0.2969, 0, 0.4964], ["O", "2a", 0.3782, 0, 0.8269], ["O", "2a", 0.4059, 0, 0.1218], ["O", "2a", 0.4614, 0, 0.443], ["O", "2a", 0.5377, 0, 0.7279], ["O", "2a", 0.617, 0, 0.0178], ["O", "2a", 0.6671, 0, 0.34], ["O", "2a", 0.7022, 0, 0.6351], ["O", "2a", 0.8995, 0, 0.6237], ["N", "2a", 0.7816, 0, 0.9677], ["N", "2a", 0.836, 0, 0.3084]]}}, "notes_on_the_results": {"notes": ["The crystal's relaxation moved far from the starting structure.", "Through its 10 O, Ra1 shares faces with 3 Ra and 4 Ti, edges with 2 Ti, and corners with 2 Ra and 6 Ti. Through its 11 O, Ra2 shares faces with 3 Ra and 6 Ti, and corners with 2 Ra and 8 Ti. Through its 4 to 6 O and 0 to 2 N, each Ti shares faces with 0 to 4 Ra, edges with 0 to 2 Ra and 3 to 6 Ti, and corners with 0 to 5 Ra and 2 to 4 Ti (Ti–O/N–Ti 151 to 178°).", "Another structure of this formula, one built by analogy with a form of Ba₂Ti₆O₁₁N₂, in space group Cm too but with its atoms arranged differently, lies 10 meV per atom above the crystal.", "No moments survive from a start with parallel spins.", "The band gap is indirect, from a point near k = (0.99, 0.34, −0.44) to Γ. The least direct gap lies at Γ. Here k is in the reciprocal axes of the conventional cell."]}, "run_times": {"relaxation_and_ground_state": ["The learned potential PET-MAD, first guess at the structure, which DFT may not use (21 atoms): 19 s on 4 vCPUs (AMD EPYC).", "r²SCAN single point, 2 runs (21 atoms): 35 s (25 k-points) and 2.5 min (36 k-points, spin-polarised) on 4 vCPUs (Intel Xeon).", "r²SCAN single point (21 atoms, 144 k-points): 35 s on 16 vCPUs (Intel Xeon).", "r²SCAN relaxation (21 atoms, 36 k-points, 14 steps): 3.3 min on 16 vCPUs (Intel Xeon).", "r²SCAN single point with band energies (21 atoms, 36 k-points, bands at 99 k-points): 43 s on 16 vCPUs (Intel Xeon).", "r²SCAN single point with band energies, 2 runs (21 atoms, 36 k-points): 58 s (bands at 20 k-points) and 70 s (bands at 15 k-points) on 4 vCPUs (Intel Xeon).", "r²SCAN+SOC single point with band energies (21 atoms, 25 k-points, bands at 14 k-points): 84 s on 16 vCPUs (Intel Xeon).", "Together these used 2.0 vCPU-hours."]}}